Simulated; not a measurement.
{"formula": "Ag3(AsF6)F2", "space_group": "C222", "property": "spin–orbit splittings at the band edges", "method": {"name": "r²SCAN with spin–orbit coupling", "program": "dft", "known_error": "In our tests on 11 semiconductors with no atom heavier than tellurium, r²SCAN's split-off energies were typically 5% under the measured ones (in Carrier and Wei, arXiv:cond-mat/0403409), while its gaps are usually too narrow, and its spin splittings have had only one test against measurement (Sakano et al., arXiv:1205.3005)."}, "notes": ["The bands, and so the gap, were made self-consistent with spin–orbit coupling, with no atom moved.", "Coordinates of k are in the reciprocal axes of the conventional cell.", "The remaining notes are on the crystal's structure and ground state.", "r²SCAN+rVV10 puts Cu's and Ag's filled d levels too high, so such a compound's gap is typically 1 to 2 eV too narrow, and can close."], "caution": "Some of these results are doubtful; see the notes after them.", "structure": {"cell": {"a": 5.599, "b": 7.609, "c": 8.836}, "sites": [["Ag", "2a", 0, 0, 0], ["Ag", "4k", 0.25, 0.25, 0.7956], ["As", "2d", 0, 0, 0.5], ["F", "4g", 0, 0.2781, 0], ["F", "4h", 0, 0.2266, 0.5], ["F", "8l", 0.2197, -0.0043, 0.6409]], "relaxed_in": "r²SCAN+rVV10", "starting_structure": "a calculated one from the Alexandria database"}, "values": {"r²SCAN_gap_without_the_coupling_eV": 1.74, "r²SCAN_gap_with_the_coupling_eV": 1.69, "valence_top_at": "near k = (0.04, 0.04, 0)", "conduction_bottom_at": "Γ", "valence_spin_splitting_meV": 12, "valence_spin_splitting_coefficient_α_eV_Å": 0.12, "conduction_spin_splitting_meV": 0, "conduction_spin_splitting_coefficient_α_eV_Å": "under 0.05"}, "ground_state": {"method": "r²SCAN+rVV10", "program": "dft", "energy_above_hull_meV_per_atom": 116, "magnetic_order": "none"}, "notes_on_the_results": {"notes": ["r²SCAN's gap with the coupling, 1.69 eV, is well under HSE06's with spin–orbit coupling, 3.06, which can make the spin splittings many times too large.", "Without the coupling, neither edge is a threefold level that lies clear of the other bands, so no split-off energy is given.", "Spins at the valence edge: the band's two branches lie 12 meV apart. The edge lies 0.058 Å⁻¹ from Γ, where time reversal makes them meet, and 3.6 meV higher than the band there. Near Γ they part by 2αk, with a linear coefficient α of 0.12 eV Å along [1 0 0] and next to nothing across it. The spins keep mostly to one axis, along [1 0 0]. Their component along it makes up 95% of their squared length, with each direction of k weighted by its splitting squared. Rashba's pattern makes up 0% of the spins' squared length, with the same weights.", "Spins at the conduction edge: the band's two branches lie within 1 meV of each other. Near Γ they have no splitting that is linear in k, or one with a coefficient under 0.05 eV Å. The fit gives about 0.006, which is too small to be resolved here.", "The remaining notes are on the crystal's structure and ground state.", "The crystal's relaxation moved far from the starting structure.", "The crystal's strongest bonds, judged by their lengths, formed layers before its relaxation, and now form a three-dimensional network."]}, "run_times": {"this_property": ["r²SCAN single point, 2 runs (12 atoms): 7 s (48 k-points) and 27 s (240 k-points) on 4 vCPUs (AMD EPYC).", "r²SCAN single point with band energies, 2 runs (12 atoms, 48 k-points): 14 s (bands at 16 k-points) and 20 s (bands at 70 k-points) on 4 vCPUs (AMD EPYC).", "r²SCAN+SOC single point with band energies (12 atoms, 48 k-points, with a search for the band edges over many further k-points): 36 s on 16 vCPUs (AMD EPYC).", "Together these used 14 vCPU-minutes."]}}